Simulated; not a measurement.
{"step": "SiH3Cl* → SiH2Cl* + H*", "covered_by": "Cl*, 14 in the cell, or 8.9 a nm²", "face": "IrSi(011)", "about": "Part of a network of reactions for the thermal atomic layer deposition of IrSi on itself. The slab was cut from the crystal at rev-vdW-DF2's lattice (a = 5.556, b = 3.295, c = 6.265 Å), and is 7.4 Å thick, with its lowest 50% of atoms held and Si outermost. In rev-vdW-DF2 it had the lowest surface energy, by only 1 to 3%, of 38 endings of 9 low-index faces that aren't polar, each in its smallest cell, at chemical potentials midway between those of the film's equilibria with its two neighbouring solids. In rev-vdW-DF2's tests of this slab with Cl, CO and an adatom, a finer k-mesh than the energies' moved an energy of adsorption by up to 0.03 eV (1.6%), and more held layers by 0.07 eV (4.1%), where the percentages are of those energies' mean size.", "method": "Plane-wave PAW DFT in our DFT code. rev-vdW-DF2 made the structures and vibrations, from starts that learned potentials proposed, and r²SCAN+rVV10, optB88-vdW and RPBE are single points on those structures. optB88-vdW is close kin to rev-vdW-DF2, so their agreement shows little. RPBE has no dispersion, so it binds large fragments too weakly, to the slab and to each other. A star marks what is adsorbed. Energies are electronic, with no zero-point energy unless they say so. PET-MAD ran with D3 dispersion. The slab is Ir48Si48, with its lowest 48 atoms held, in a cell of 1.57 nm² by 25 Å, with a dipole correction. Its k-mesh is 2×2 shifted for structures and 2×2 shifted for energies, which are extrapolated from a Gaussian smearing of 0.2 eV. Each energy had a search for lower electronic states. rev-vdW-DF2's also tested for a magnet, and the other methods have spin only where it found one. In a bond or a structure the slab's atoms are marked (s) and the layer's (l), and z is from the slab's highest atom under the layer alone. Atoms count as bonded within 1.22 times the sum of their covalent radii plus 0.1 Å, and hollows of different stacking aren't told apart. Wavenumbers are with the slab held still, so by the reduced mass the stretch of a bond to one of its atoms is too low, by up to about half where that atom is much the lighter. The layer is held still too, so the stretch of a heavy atom's bond to one of its light atoms can be several times too low. The layer's copies are spectators, and whatever the equation names is added to them. Every structure has that same count, which stay whole on the slab but are arranged anew, and its energy is taken against the layer alone, as its own search arranged it, which needn't be the lowest way. What is added can squeeze the spectators into the rest of a small cell, which can cost more than on a wide face at this coverage. Only a metal atom that is added, bare or in a complex, may bond to spectators, and not if one of its ligands is their like. Any other bond to one counts as another species, and so as another step. Whether such a layer would form, or last at a process's temperature, isn't tested here. Each reactant and product is at its lowest found, in a cell of its own with the whole layer. But SiH3Cl* was sought by landing the free molecule, so a lower form may lie behind a barrier. A path may pass through such a form, and the values still count from the given one.", "the_layer_alone_in_rev-vdW-DF2": {"copies_by_their_bonds": {"Cl to 1 Si": 8, "Cl to 2 Ir": 6}}, "search": "The learned potential PET-MAD began 18 scans and 40 guesses with the bonds half made, tried tops in 64 further arrangements of the spectators, and refined the lowest. DFT tried 3 of its lowest paths, and a lower one may exist. Moves between sites, of the spectators too, are taken to be faster than the step.", "known_errors": ["Against 15 barriers of small molecules on Ru, Rh, Ir and NiAl, derived from measurements (three are those of functionals that match molecular beams, one of them RPBE), the mean absolute error was 0.41 eV (46% of the mean size) in rev-vdW-DF2, 0.50 (55%) in r²SCAN+rVV10, 0.35 (39%) in optB88-vdW and 0.16 (18%) in RPBE. On average rev-vdW-DF2 put the 7 from the gas 0.56 eV (77%) too low, the 5 splittings on the surface 0.29 eV (31%) too low and the 3 recombinations 0.28 eV (22%) too high. In rev-vdW-DF2, 29 differences between them of over 0.2 eV (0.87 on average) were 58% off, and 86% had the right sign. So rev-vdW-DF2 missed our pass mark (0.2 eV and 25%, with differences under 50% off and 85% right in sign). RPBE met it. Trends between faces are barely tested. No measured case had a halogen, a precursor or a large ligand, or was on Mo or a silicide.", "That check is of clean faces. Among spectators only two values were checked, water's binding among O on Ru and CO's barrier to burning among O on Rh (with 0.44 of a layer, against the measured 0.5), and the mean absolute error was 0.18 eV (20% of the mean size) in rev-vdW-DF2, 0.33 (37%) in r²SCAN+rVV10, 0.18 (21%) in optB88-vdW and 0.27 (30%) in RPBE. These are too few for a pass.", "A lower arrangement may exist. A fragment that is no step's reactant has seldom had such a start.", "Of 161 random states and tops on covered faces, a search twice as long from another seed found one lower by over 0.1 eV for 29 (18%), by 1.12 eV at most, and only a higher one for 25. It found one for 1 of the 2 that had none.", "In 14 random cases with no spin in the narrower cells, VASP's r²SCAN+rVV10 gave the saddles' heights over their two ends within 0.008 eV of this program's on average (1.0% of their mean size), and 0.04 eV at worst."], "outcome": "The top is a saddle that was converged on DFT's forces, with a negative curvature along its mode. DFT relaxations from its two sides gave the structures before and after it. Those could stop at 0.05 eV/Å, so either may be a shelf and no true minimum. It's the highest point of a path of several stages, not all of which DFT followed. The reactants are still whole on both sides of this saddle, so it only changes how they're bound. A further search went on from there towards the products, and its top lies 0.18 eV lower in rev-vdW-DF2.", "top_above_the_reactants_eV": {"covered": {"rev-vdW-DF2": 0.49, "r²SCAN+rVV10": 0.6, "optB88-vdW": 0.54, "RPBE": 1.5, "range": "1.01 eV, 129% of their mean size (0.11 eV without RPBE)"}, "clean": {"rev-vdW-DF2": -0.01, "r²SCAN+rVV10": -0.03, "optB88-vdW": 0.05, "RPBE": 0.08}}, "top_above_the_free_molecule_eV": {"covered": {"rev-vdW-DF2": 0.22, "r²SCAN+rVV10": 0.28, "optB88-vdW": 0.2, "RPBE": 1.77, "range": "1.57 eV, 254% of their mean size (0.08 eV without RPBE)", "signs": "agree"}, "clean": {"rev-vdW-DF2": -0.4, "r²SCAN+rVV10": -0.49, "optB88-vdW": -0.38, "RPBE": 0.28}}, "top_above_the_products_eV": {"covered": {"rev-vdW-DF2": 1.64, "r²SCAN+rVV10": 1.96, "optB88-vdW": 1.36, "RPBE": 1.48, "range": "0.60 eV, 37% of their mean size (0.60 eV without RPBE)"}, "clean": {"rev-vdW-DF2": 1.63, "r²SCAN+rVV10": 1.95, "optB88-vdW": 1.44, "RPBE": 1.48}}, "reaction_energy_eV": {"covered": {"rev-vdW-DF2": -1.15, "r²SCAN+rVV10": -1.36, "optB88-vdW": -0.83, "RPBE": 0.02, "range": "1.38 eV, 164% of their mean size (0.53 eV without RPBE)", "signs": "too near zero to tell"}, "clean": {"rev-vdW-DF2": -1.65, "r²SCAN+rVV10": -1.98, "optB88-vdW": -1.39, "RPBE": -1.4}}, "rise_of_the_top_from_the_clean_face_eV": {"rev-vdW-DF2": 0.63, "r²SCAN+rVV10": 0.77, "optB88-vdW": 0.58, "RPBE": 1.49, "range": "0.91 eV, 105% of their mean size (0.19 eV without RPBE)", "signs": "agree"}, "rates": {"about": "By transition-state theory, at kT/h over the highest in free energy of the top and the two sides, with no tunnelling, diffusion or count of equivalent paths. Where two fragments meet, a constant is per site, and is to be multiplied by both coverages. The adsorbate's atoms vibrate harmonically on a rigid slab, with imaginary modes and those under 50 cm⁻¹ raised to that, which understates the entropy of what is loosely bound. They leave out the layer's own vibrations and the entropy of its arrangements.", "°C": [200, 300, 400], "forward": {"rev-vdW-DF2_zero_point_change_to_the_top_eV": -0.01, "rev-vdW-DF2_prefactor_over_the_top_at_300_°C_per_s": "9.2e+10", "log10_rate_constant_per_s": {"rev-vdW-DF2": [5.9, 6.8, 7.4], "r²SCAN+rVV10": [4.7, 5.7, 6.5], "optB88-vdW": [5.4, 6.3, 7.0], "RPBE": [-4.8, -2.1, -0.2], "range": [10.7, 8.9, 7.6], "range_without_RPBE": [1.2, 1.1, 0.9]}}, "backward": {"rev-vdW-DF2_zero_point_change_to_the_top_eV": 0.01, "rev-vdW-DF2_prefactor_over_the_top_at_300_°C_per_s": "1.3e+13", "log10_rate_constant_per_s": {"rev-vdW-DF2": [-4.4, -1.3, 0.8], "r²SCAN+rVV10": [-7.9, -4.2, -1.6], "optB88-vdW": [-1.5, 1.1, 2.9], "RPBE": [-2.7, 0.1, 2.0], "range": [6.4, 5.3, 4.5], "range_without_RPBE": [6.4, 5.3, 4.5]}}, "from_the_gas": {"about": "Of an ideal gas that is trapped at every collision, and then either leaves or takes this step, on 15 sites a nm². It assumes a free way to where the path begins, which may be a ready hole in the layer, so the real chance may be orders of magnitude lower.", "collisions_per_site_and_s_at_10_Pa": [9900.0, 9000.0, 8300.0], "log10_chance_per_collision_if_the_way_in_is_free": {"rev-vdW-DF2": [-7.3, -6.7, -6.3], "r²SCAN+rVV10": [-7.9, -7.2, -6.7], "optB88-vdW": [-7.0, -6.5, -6.1], "RPBE": [-23.8, -20.3, -17.8], "range": [16.8, 13.8, 11.7], "range_without_RPBE": [0.9, 0.7, 0.6]}}}, "in_rev-vdW-DF2": {"apart": {"SiH3Cl*": "it lies clear of the slab", "H*": "H to 1 Ir", "SiH2Cl*": "Si to 2 Ir; H to 1 Ir; Cl to 1 Si"}, "along_the_path": {"before": {"eV_against_the_top_on_the_structures_mesh": -0.08, "parting_Si1–H2_Å": 1.48, "bonded": "Cl to 1 Si"}, "top": {"eV_against_the_top_on_the_structures_mesh": 0.0, "parting_Si1–H2_Å": 1.55, "bonded": "H to 1 Ir; Cl to 1 Si"}, "after": {"eV_against_the_top_on_the_structures_mesh": -0.24, "parting_Si1–H2_Å": 1.83, "bonded": "Si to 1 Ir; H to 1 Ir; Cl to 1 Si"}}, "at_the_top": {"bonds_to_the_slab_Å": {"H2–Ir(s)": [1.89], "Cl5–Si(s)": [2.48]}, "own_bonds_Å": {"Si1–H2": 1.55, "Si1–H3": 1.48, "Si1–H4": 1.47, "Si1–Cl5": 2.17}, "bader_charge_e": 0.13, "bader_charges_e": {"Si1": 2.59, "H2": -0.56, "H3": -0.6, "H4": -0.61, "Cl5": -0.69}, "work_function_eV": {"the_layer_alone": 5.97, "with_it": 5.59}, "wavenumbers_cm-1": "28 99 118 149 170 383 397 608 647 774 874 1042 1754 2208 2295", "to_the_nearest_spectators_Å": ["H4–Cl(l) 2.60", "H2–Cl(l) 2.92", "Si1–Cl(l) 3.21"], "structure_Å": "Si1 0.00 0.00 2.15; H2 -0.56 -0.74 0.91; H3 -0.55 -0.63 3.37; H4 1.46 0.16 2.11; Cl5 -0.75 2.04 2.25; Ir(s) -0.78 0.07 -0.79; Si(s) -0.61 2.35 -0.20; Cl(l) 3.94 -0.64 2.04; Cl(l) -1.64 -3.45 1.01; Cl(l) -3.18 -0.45 2.02"}}, "notes": ["Where a top lies below the reactants or the products, the barrier is only the rise to the higher of those.", "In RPBE the reactant lies above the free molecule at this structure, so barriers and rates from that state mean little there."], "doubts": ["The barrier to getting through the layer from the gas has no estimate here, and may be what limits this step.", "Some of these results are doubtful; see the notes after them."], "notes_on_the_results": {"doubts": ["In rev-vdW-DF2 4 of 5 starts of SiH3Cl* on the clean face didn't stay as they were. The lowest of those became SiH2* + Cl* + H*, 1.95 eV below the given state, which may be short-lived.", "On a rigid slab the saddle has no imaginary mode, so its lowest one is left out of the rates."]}, "run_times": ["a search for a fragment's layers with the learned potential PET-MAD (120 atoms): 4,595 s on 16 vCPUs (AMD EPYC).", "anneals by molecular dynamics, and relaxations with a learned potential, and not DFT (110 atoms): 106 s on one shared H100.", "relaxations with a learned potential, and not DFT (110 atoms): 1 s on one shared H100.", "rev-vdW-DF2 relaxation of a slab in our DFT code, 5 runs (110 atoms): 137 to 169 s each on 16 vCPUs (AMD EPYC).", "rev-vdW-DF2 single point on a slab in our DFT code, with a search for lower electronic states, 4 runs (110 to 115 atoms): 48 to 576 s each on 16 vCPUs (AMD EPYC, Intel Xeon).", "a search for a fragment's poses with the learned potential PET-MAD (101 atoms): 256 s on 16 vCPUs (Intel Xeon).", "a search for a step's saddles with the learned potential PET-MAD, 3 runs (101 to 115 atoms): 1,513 to 2,334 s each on 16 vCPUs (Intel Xeon).", "a search for a fragment's poses among spectators with the learned potential PET-MAD (115 atoms): 213 s on 16 vCPUs (AMD EPYC).", "rev-vdW-DF2 search for a saddle and its ends in our DFT code, with the learned potential PET-MAD choosing the steps, 2 runs (115 atoms): 805 to 1,887 s each on 16 vCPUs (AMD EPYC, Intel Xeon).", "r²SCAN+rVV10 single point on a slab in our DFT code, with a search for lower electronic states, 2 runs (110 to 115 atoms): 242 to 424 s each on 16 vCPUs (Intel Xeon).", "optB88-vdW single point on a slab in our DFT code, with a search for lower electronic states, 2 runs (110 to 115 atoms): 41 to 121 s each on 16 vCPUs (AMD EPYC, Intel Xeon).", "RPBE single point on a slab in our DFT code, with a search for lower electronic states, 2 runs (110 to 115 atoms): 31 to 96 s each on 16 vCPUs (AMD EPYC, Intel Xeon).", "rev-vdW-DF2 force constants of an adsorbate by finite differences in our DFT code (115 atoms): 642 s on 16 vCPUs (AMD EPYC)."]}